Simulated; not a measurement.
{"formula": "NaYTe4O10", "space_group": "P4_2/nbc", "property": "band gap", "method": {"name": "HSE06, without phonons or spin–orbit coupling, but for the values that name the coupling", "program": "dft", "known_error": "In our tests on crystals other than halides to which it gave 4 to 6 eV, HSE06 missed 14 measured band gaps by 0.4 eV on average, nearly always too narrow, and 28 edges of absorption by as much, either way."}, "notes": ["The change that spin–orbit coupling makes to the gap is from HSE06 made self-consistent with it.", "Coordinates of k are in the reciprocal axes of the conventional cell."], "values": {"band_gap_eV": 4.5, "gap_type": "direct", "valence_top_at": "Γ", "conduction_bottom_at": "Γ", "least_direct_gap_eV": 4.5, "band_gap_with_spin_orbit_eV": 4.46, "least_direct_gap_with_spin_orbit_eV": 4.46}, "structure": {"origin_choice": 2, "cell": {"a": 8.987, "c": 13.429}, "sites": [["Na", "4c", 0.25, 0.25, 0.25], ["Y", "4a", 0.25, 0.25, 0], ["Te", "16k", 0.0343, 0.5574, 0.1208], ["O", "8j", 0.5473, 0.5473, 0.25], ["O", "16k", 0.0299, 0.1245, 0.9477], ["O", "16k", 0.0936, 0.1695, 0.3716]], "relaxed_in": "r²SCAN", "starting_structure": "a measured one from the Crystallography Open Database"}, "ground_state": {"method": "r²SCAN", "program": "dft", "energy_above_hull_meV_per_atom": 0, "band_gap_eV": 3.74, "band_gap_with_spin_orbit_eV": 3.7, "magnetic_order": "none"}, "notes_on_the_results": {"notes": ["The valence bands are as high at a point near k = (0, 0, 0.22), to within 0.01 eV."]}, "run_times": {"this_property": ["HSE06 single point with band energies (64 atoms, 8 k-points, bands at 4 k-points): 57 s on 32 vCPUs (AMD EPYC).", "HSE06 single point with band energies (64 atoms, 4 k-points, bands at 1 k-point): 28 s on 32 vCPUs (Intel Xeon).", "HSE06+SOC single point with band energies (64 atoms, 4 k-points, bands at 1 k-point): 1.7 min on 32 vCPUs (AMD EPYC).", "Together these used 1.7 vCPU-hours."]}}